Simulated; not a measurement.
{"formula": "BaTiO3", "space_group": "R3m", "property": "point defect", "of": {"defect": "Cl on O's site"}, "method": {"name": "HSE06 supercell at one k-point, with the atoms relaxed from where r²SCAN left them after a search in PBEsol, and corrected for its size, with r²SCAN's changes of energy in a larger supercell of 130 atoms", "program": "VASP 6.6.1, with our DFT code for the band gap and the permittivities, and pydefect 0.10.1 for the correction", "known_error": "Twenty donors' levels were 0.13 eV from measured ones on average, but the eight deeper than 0.1 eV were 0.3 off and the worst 1.2; those tests had no larger supercell and no relaxation in the hybrid."}, "notes": ["Charges from +1 to −1 were calculated, in a supercell of 60 atoms whose images lie 9.8 Å apart. There, at one mean-value k-point, away from Γ, VASP relaxed eight defect structures with PBEsol, and then, with r²SCAN, the best at each charge that the defect held. A relaxation stops, often at its first step in the second functional, once it is predicted to gain under 4 meV more in the first or 8 meV in the second, and that gain is counted. One that runs out of steps may have up to 50 meV left. The size correction (after Kumagai and Oba) uses a static permittivity of 24 to 46 by axis.", "Only the nearest neighbours are listed, so longer bonds may be left out.", "In such a compound of Ti, HSE06's gap may be too wide as well as too narrow, and the levels' depths err with it.", "The remaining notes are on the crystal's structure and ground state.", "The gap in r²SCAN is typically 20 to 30% too narrow, by our tests."], "caution": "Some of these results are doubtful; see the notes after them.", "structure": {"cell": {"a": 5.68, "c": 6.994}, "sites": [["Ba", "3a", 0, 0, 0], ["Ti", "3a", 0, 0, 0.4865], ["O", "9b", 0.1635, 0.8365, 0.3496]], "relaxed_in": "r²SCAN", "starting_structure": "a measured one from the Crystallography Open Database"}, "values": {"host_band_gap_eV": 4.2, "stable_charges": null, "transition_levels": [{"charges": "+1/0", "above_valence_band_eV": null, "below_conduction_band_eV": null}]}, "ground_state": {"method": "r²SCAN", "program": "our DFT code", "energy_above_hull_meV_per_atom": 0, "magnetic_order": "none"}, "notes_on_the_results": {"notes": ["VASP then relaxed the perfect cell and two of the defect's structures in HSE06, on the same lattice. The perfect cell's atoms moved by up to 0.03 Å, which gained 0.13 eV, and the defect's structures were given the same moves beforehand. The valence-band top is the perfect cell's highest level, moved by r²SCAN's step from its k-point to the true top. The gap of 4.20 eV is HSE06's by our DFT code on r²SCAN's structure, plus the 0.24 eV by which relaxing widened it at the cell's k-point.", "The study in r²SCAN has these doubts. An electron traps itself beside it by 0.22 eV, and in the perfect crystal by 0.27 eV, so the defect hardly binds it, and the energy and levels at a charge of 0 aren't counted. The hybrid started only from its structures, so a level beside a charge of 0 isn't settled here either.", "With r²SCAN, VASP also relaxed the states that are stable or nearly so in a larger supercell, of 130 atoms whose images lie 12.7 Å apart, and corrected them likewise. That changed their energies by −0.02 eV at +1 and +0.08 eV at 0. HSE06 wasn't run in that cell, and its energies at those charges are given the same changes. A still larger cell might move a level by up to as much again, either way.", "As the Fermi level rises through the gap, the defect's charge seems to go from +1 to 0. (+1/0) isn't settled, and came out 3.70 eV above the valence-band top and 0.50 eV below the conduction-band bottom. No negative state was found to be stable in the gap (but no starting structure put a second electron into the first one's distortion).", "Counting from the valence-band top, the study from r²SCAN's energies, in HSE06's gap of 3.96 eV on r²SCAN's structure, has (+1/0) at 3.74 eV. That study's energy at a charge of 0 isn't plain r²SCAN's, whose self-interaction tends to spread a carrier. The trapped electron's energy is taken from its orbital, as calculated in the same structure without that carrier. Not all of that study's levels are settled.", "At a charge of +1, it has 2 Ti at 2.35 Å and 4 Ba at 2.88 to 3.01 Å, where O had 2 Ti at 1.84 to 2.20 Å and 4 Ba at 2.76 to 2.94 Å. At a charge of 0, with one unpaired electron and 78% of the atoms' spin on one Ti, it has 2 Ti at 2.33 to 2.36 Å and 4 Ba at 2.92 to 3.00 Å, where O had 2 Ti at 1.84 to 2.20 Å and 4 Ba at 2.76 to 2.94 Å.", "The defect's own relaxation in HSE06 gained 0.04 eV at +1 and 0.09 eV at 0.", "The following capture's numbers are only for information, and aren't settled, since its level isn't. At a charge of 0 the defect can capture a hole from the valence-band top, which frees 3.70 eV. The atoms then move, by 1.7 amu^½ Å in mass-weighted distance, and give 1.05 eV to phonons, so the emission peaks at 2.65 eV. Of that relaxation, 0.33 eV is the correction for the cell's size, mostly for the ions' polarisation beyond it. The motion and its forces are only those within the cell. By the forces that set off that motion, the phonons' mean energy is 75 meV, and so the Huang–Rhys factor is 14. That makes the band 0.66 eV wide at half its height in the cold, and 0.70 eV at 300 K. The two states' parabolas cross 1.7 eV up, which is the classical barrier to capture without light. Any error in HSE06's gap passes into these energies."]}, "run_times": {"this_property": ["Our DFT code, r²SCAN single point, 2 runs (5 atoms): 6 s (128 k-points) and 8 s (9×9×9 k-mesh) on 4 vCPUs (AMD EPYC).", "Our DFT code, HSE06 single point with band energies (5 atoms, 128 k-points, bands at 2 k-points): 14 s on 16 vCPUs (AMD EPYC).", "Our DFT code, r²SCAN single point with band energies (5 atoms, 250 k-points, bands at 4 k-points): 6 s on 4 vCPUs (AMD EPYC).", "Our DFT code, r²SCAN DFPT Γ-point phonons, permittivity and Born charges with their ground state (5 atoms, 128 k-points, 128-point k-mesh for the density and further k-points of its own for the field's response): 19 s on 4 vCPUs (AMD EPYC).", "pydefect, finite-size charge corrections, 16 runs: 2 to 3 s each on 4 vCPUs, summing to 36 s.", "Its runs, timed or not, include those on the perfect crystal, and the semilocal search for the defect's structures."]}}